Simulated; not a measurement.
{"formula": "YRuPdGe2", "space_group": "I-4m2", "property": "electric field gradients and quadrupole couplings", "method": {"name": "r²SCAN", "program": "our DFT code", "known_error": "In our tests on 74 crystals, 83 quadrupole couplings of various elements lay typically 10% from the measured ones, and within 25% four times in five, though small ones can be far off."}, "notes": ["The gradients are for atoms at rest. Vzz is the tensor's principal value of largest size. A coupling is the size of eQVzz/h, for the isotope's tabulated quadrupole moment Q (Stone, IAEA, INDC(NDS)-0833, 2021).", "The gradient at Pd is what is left of large parts that cancel. In our repeats of gradients over 0.3 × 10²¹ V/m² that passed our other checks, our DFT code's and VASP's sizes differed by over a quarter at 3 of 36 sites of Pd and 12 of 55 of Pt."], "caution": "Some of these results are doubtful; see the notes after them.", "structure": {"cell": {"a": 4.119, "c": 10.424}, "sites": [["Y", "2a", 0, 0, 0], ["Ru", "2c", 0, 0.5, 0.25], ["Pd", "2d", 0, 0.5, 0.75], ["Ge", "4e", 0, 0, 0.3795]], "relaxed_in": "r²SCAN", "starting_structure": "a calculated one from the Alexandria database"}, "values": {"sites": {"Y": {"Vzz_1e21_V_per_m2": -3.1, "asymmetry": 0.0}, "Ru": {"Vzz_1e21_V_per_m2": -3.85, "asymmetry": 0.0, "isotope": "101Ru", "quadrupole_coupling_size_MHz": 42.9, "highest_NQR_line_MHz": 12.9}, "Pd": {"Vzz_1e21_V_per_m2": 1.24, "asymmetry": 0.0, "isotope": "105Pd", "quadrupole_coupling_size_MHz": 19.8, "highest_NQR_line_MHz": 5.93}, "Ge": {"Vzz_1e21_V_per_m2": -5.19, "asymmetry": 0.44, "Vzz_axis": "at right angles to c", "isotope": "73Ge", "quadrupole_coupling_size_MHz": 24.6, "highest_NQR_line_MHz": 4.03}}}, "ground_state": {"method": "r²SCAN", "program": "our DFT code", "energy_above_hull_meV_per_atom": 23, "magnetic_order": "none"}, "notes_on_the_results": {"notes": ["By Löwdin's projections, Ge's p orbital along the axis of Vzz holds 1.04 electrons, and the two across it 0.98 each on average. These counts move charge from anions to cations, so they compare only between sites with like neighbours, and to about 0.03 electron. In our tests an imbalance of under 0.2 electron followed the gradient poorly.", "At Y, Ru and Pd, a coarser mesh of k-points may change the gradient by up to a quarter, or by 0.04 × 10²¹ V/m² where it is small."]}, "run_times": {"this_property": ["Our DFT code, r²SCAN single point with electric field gradients, 2 runs (5 atoms): 22 s (2,048 k-points) and 42 s (4,608 k-points) on 4 vCPUs (AMD EPYC).", "Our DFT code, r²SCAN single point (5 atoms, 972 k-points): 20 s on 4 vCPUs (AMD EPYC).", "Together these used 5.6 vCPU-minutes."]}}